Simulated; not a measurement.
{"formula": "CsCdPO4", "space_group": "P2_1", "property": "refractive index and optical absorption", "method": {"name": "r²SCAN by independent particles, moved to HSE06's gap, without excitons, local fields, phonons or spin–orbit coupling", "program": "dft", "known_error": "In our tests on 54 crystals with direct gaps over 1.2 eV, it missed the refractive index measured below the gap by 3% on average, while Abbe numbers were about a quarter too high, and absorption near the edge was often only half the measured."}, "notes": ["The remaining notes are on the crystal's structure and ground state.", "The gap in r²SCAN is typically 20 to 30% too narrow, by our tests."], "values": {"refractive_index_at_long_wavelengths": 1.64, "electronic_permittivity": 2.7, "refractive_index_at_589_nm": 1.66, "refractive_index_at_589_nm_by_polarisation": {"at 41° from c": 1.65, "along b": 1.66, "at 40° from a": 1.66}, "birefringence_at_long_wavelengths": 0.012, "birefringence_at_589_nm": 0.013, "abbe_number": 56, "onset_of_direct_absorption_at_1_per_μm_eV": 5.68, "onset_above_band_gap_eV": 0.97, "onset_of_direct_absorption_at_10_per_μm_eV": 6.31, "direct_absorption_at_589_nm_per_μm": 0, "efficiency_of_an_ideal_solar_cell_0.5_μm_thick_by_direct_absorption_percent": 0.0}, "structure": {"cell": {"a": 9.136, "b": 5.669, "c": 9.546, "beta": 90.18}, "sites": [["Cs", "2a", 0.1807, 0, 0.4847], ["Cs", "2a", 0.3219, 0.9569, 0.9844], ["Cd", "2a", 0.0949, 0.4502, 0.1628], ["Cd", "2a", 0.4272, 0.5101, 0.6584], ["P", "2a", 0.1019, 0.4498, 0.8109], ["P", "2a", 0.4159, 0.4709, 0.3068], ["O", "2a", 0.0486, 0.0736, 0.1833], ["O", "2a", 0.079, 0.1863, 0.774], ["O", "2a", 0.1826, 0.4722, 0.9528], ["O", "2a", 0.1954, 0.5659, 0.6951], ["O", "2a", 0.2512, 0.5163, 0.3322], ["O", "2a", 0.4375, 0.2558, 0.2095], ["O", "2a", 0.4887, 0.6892, 0.2418], ["O", "2a", 0.4911, 0.3994, 0.4472]], "relaxed_in": "r²SCAN", "starting_structure": "a measured one from the Crystallography Open Database"}, "ground_state": {"method": "r²SCAN", "program": "dft", "energy_above_hull_meV_per_atom": 0, "magnetic_order": "none"}, "notes_on_the_results": {"notes": ["Every transition is moved up by 1.13 eV, which makes the least direct gap 4.74 eV, as in HSE06. The band gap in HSE06 is 4.71 eV, and without phonons nothing is absorbed between the two.", "The transition across r²SCAN's least direct gap, at Γ, is forbidden or nearly so: its Kane energy 2|p|²/m is under 0.01 eV. The first transition at that point whose mean Kane energy is 1 eV or more lies 1.37 eV higher.", "Direct absorption that is under 1 per μm, but can still matter in a thick piece, begins at the least direct gap of 4.74 eV.", "Some polarisation reaches 1 per μm at 5.66 eV, and at 5.75 eV all of them do, a spread of 0.09 eV. The first polarisation lies along b and the last along c, 90° apart.", "Up to 12 eV, the mean ε₂, smoothed, has peaks of 1.6 at 7.0 eV and 1.2 at 8.4 eV.", "The onsets share the error of HSE06's gap. In our tests on crystals other than halides to which it gave 4 to 6 eV, HSE06 missed 14 measured band gaps by 0.4 eV on average, nearly always too narrow, and 28 edges of absorption by as much, either way."]}, "run_times": {"this_property": ["HSE06 single point with band energies (28 atoms, 12 k-points, bands at 4 k-points): 48 s on 16 vCPUs (AMD EPYC).", "r²SCAN single point with independent-particle optics (28 atoms, 36 k-points, 99 empty bands): 18 min on 4 vCPUs (AMD EPYC).", "r²SCAN single point with independent-particle optics (28 atoms, 36 k-points, 1 k-point for the optics, 54 empty bands): 28 s on 16 vCPUs (AMD EPYC).", "Together these used 93 vCPU-minutes."]}}